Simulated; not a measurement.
{"formula": "SrAg2GeSe2S2", "space_group": "C2", "property": "elastic stiffness", "method": {"name": "r²SCAN, from the stresses under strains of about 1% with the atoms relaxed, at 0 K", "program": "dft", "known_error": "In our tests of r²SCAN on semiconductors and insulators without moments, the bulk modulus was typically 6% from the measured one (167 crystals), and the shear modulus 4%, mostly too high (57)."}, "notes": ["The constants are the independent ones, in Voigt's notation, with x along a and y in the plane of a and b.", "The first three moduli are a polycrystal's, as Hill's means of Reuss's and Voigt's bounds, and they give the sound speeds and the Debye temperature. The hydrostatic bulk modulus is a single crystal's, in the limit of zero pressure. The minimum conductivity is Cahill's estimate of what vibrations alone would carry in the same solid fully disordered, at high temperature, and isn't the crystal's.", "An elastically stable crystal can still have unstable vibrations.", "The remaining notes are on the crystal's structure and ground state.", "r²SCAN puts Cu's and Ag's filled d levels too high, so such a compound's gap is typically 0.6 to 1.1 eV too narrow, and can close."], "values": {"bulk_modulus_GPa": 41.9, "shear_modulus_GPa": 15.5, "young_modulus_GPa": 41.4, "poisson_ratio": 0.34, "elastically_stable": true, "elastic_constants_GPa": {"C11": 61.7, "C12": 40.1, "C13": 22.6, "C22": 99.0, "C23": 34.3, "C33": 51.4, "C44": 15.9, "C55": 9.2, "C66": 18.8, "C15": 0.8, "C25": -2.6, "C35": 2.5, "C46": 0.6}, "density_g_per_cm3": 5.13, "hydrostatic_bulk_modulus_GPa": 38.7, "bulk_modulus_bounds_GPa": [38.7, 45.1], "shear_modulus_bounds_GPa": [14.5, 16.5], "universal_anisotropy_index": 0.83, "bulk_over_shear_modulus": 2.71, "young_moduli_along_x_y_z_GPa": [43.4, 62.1, 36.8], "linear_compressibilities_along_x_y_z_per_TPa": [10.5, 0.66, 14.6], "longitudinal_sound_speed_km_per_s": 3.49, "transverse_sound_speed_km_per_s": 1.74, "mean_sound_speed_km_per_s": 1.95, "debye_temperature_K": 201, "minimum_lattice_thermal_conductivity_W_per_m_K": 0.46}, "structure": {"cell": {"a": 10.481, "b": 6.945, "c": 7.131, "beta": 131.74}, "sites": [["Ag", "4c", 0.1929, 0, 0.6766], ["Sr", "2a", 0, 1.0054, 0], ["Ge", "2b", 0, 0.4947, 0.5], ["Se", "4c", 0.1655, 0.6952, 0.8589], ["S", "4c", 0.1682, 0.3133, 0.4857]], "relaxed_in": "r²SCAN", "starting_structure": "a calculated one from the Open Quantum Materials Database"}, "ground_state": {"method": "r²SCAN", "program": "dft", "energy_above_hull_meV_per_atom": 7, "magnetic_order": "none"}, "run_times": {"this_property": ["r²SCAN relaxation in a fixed cell for the elastic constants, 9 runs (8 atoms, 294 k-points): from 28 s (4 steps) to 59 s (6 steps) on 16 vCPUs (AMD EPYC), summing to 6.6 min."]}}